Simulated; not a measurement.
{"formula": "Yb2RuH6", "space_group": "Fm-3m", "property": "Bader charges", "method": {"name": "r²SCAN, with Bader's analysis of the density", "program": "our DFT code", "known_error": "In our tests on over 100 crystals, our DFT code's and VASP's mean charges of an element differed by 0.01 e in the median, and by about 0.3 e at most, in perchlorates, where our DFT code's match a calculation with all the electrons."}, "notes": ["A Bader charge is not an oxidation state: in a salt it's usually smaller, and in an alloy it also counts how the atoms share the space.", "Our own script averages the atoms' charges, and gives any maximum of the density on a bond between two like atoms of a non-metal or metalloid to those atoms.", "Electrons between the atoms, as in an electride, count as an atom's unless the density has a maximum there.", "The values leave out spin–orbit coupling.", "The remaining notes are on the crystal's structure and ground state.", "r²SCAN binds trivalent Yb too weakly, by about 0.6 eV for each Yb atom beyond its usual error, and divalent YbCl₂ by 0.4, in our tests against measurement."], "caution": "The crystal's structure or ground state is in some doubt; see the notes after the results.", "values": {"mean_charges_e": {"Yb": 1.51, "Ru": -0.06, "H": -0.49}, "mean_basin_volumes_Å3": {"Yb": 15.5, "Ru": 16.0, "H": 7.2}}, "structure": {"cell": {"a": 7.127}, "sites": [["Yb", "8c", 0.25, 0.25, 0.25], ["Ru", "4a", 0, 0, 0], ["H", "24e", 0.2407, 0, 0]], "relaxed_in": "r²SCAN", "starting_structure": "a calculated one from the Materials Project"}, "ground_state": {"method": "r²SCAN", "program": "our DFT code", "energy_above_hull_meV_per_atom": 0, "magnetic_order": "none"}, "notes_on_the_results": {"notes": ["The remaining notes are on the crystal's structure and ground state.", "r²SCAN puts ytterbium's filled 4f states too high, which often closes a gap. In that functional the crystal's electrons nearly fill whole bands, so the real one may well be a semiconductor.", "Spin–orbit coupling takes the ground state's density of states at the Fermi level from 0.32 to 1.13 per eV per atom. So large a change may come from a sharp peak, and is then unreliable."]}, "run_times": {"this_property": ["Our DFT code, r²SCAN single point with Bader charges (9 atoms, 1,024 k-points): 10 s on 4 vCPUs (AMD EPYC)."]}}